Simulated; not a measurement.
{"reaction": "AsH3 + HF → AsH2F + H2", "what": "Exchange of H in arsine with HF, in the gas", "about": "Each species is calculated as one uncharged molecule in vacuum, in its lowest form found, whatever its form in a real solid, liquid or vapour. Molecules are chosen to fill series, and some have never been made.", "series": ["Exchange of H in MH3 with HF, in the gas", "Exchange of X in AsX3 with HF, in the gas", "Exchange of H in AsH3 with a co-reactant, in the gas"], "method": {"program": "The DFT code, in Gaussian basis sets, with all electrons and scalar relativity (X2C).", "structures": "Shapes, conformers and spins were searched with the learned potential OrbMol-v2. The lowest few of each spin were then relaxed in PBE0-D3(BJ), which also gave the harmonic vibrations. That used x2c-TZVPPall on C and H, and the energies' basis on other atoms.", "energies": "Single points on those structures, each with a search for lower electronic states, in x2c-TZVPPall (quadruple zeta from K on) with added diffuse functions, and with no counterpoise correction. Open shells are unrestricted, and so is a singlet where that lowers it. Each species has the spin that is lowest in ωB97M-V, which is the main method. ωB97M(2) is a double hybrid.", "CCSD(T)": "On restricted Hartree–Fock orbitals, in x2c-TZVPPall, plus MP2's change on going to x2c-QZVPPall with added diffuse functions. Hf to Hg instead have cc-pwCVTZ-PP and cc-pwCVQZ-PP, with core potentials. The valence is correlated, with any shells just under it, and the rest is frozen. It isn't extrapolated to a complete basis.", "thermal_terms": "An ideal gas at 1 bar, of rigid rotors with PBE0-D3(BJ)'s unscaled harmonic vibrations. The entropy of modes under about 100 cm⁻¹ is damped by Grimme's formula. Only one conformer counts, so entropies and free energies of floppy molecules are rough. All the methods share these terms, and the spin–orbit shift.", "charges_and_bond_orders": "Intrinsic charges and spin populations come from the DFT code's own form of intrinsic atomic orbitals, and bond orders are Wiberg–Mayer indices in similar orbitals.", "spin_orbit_coupling": "Only degenerate radicals' first-order lowering is counted, from their PBE0 orbitals, or for a free atom from the DFT code's built-in PBE atom."}, "check_against_measurements": "On 30 measured exchange enthalpies (nearly all the mean, per ligand, of replacing all of a centre's halides, methyls or hydrides with HF or water), ωB97M-V is off by a mean of 5 kJ/mol (11%), and passes the marks that were set beforehand. Its changes between like molecules are 19% off, and 58 of the 58 clear ones have the right sign. The other methods' mean errors are PBE0-D3(BJ) 15% on 32, r²SCAN-D4 10% on 32, ωB97M(2) 9.7%, CCSD(T) 7.6%. Cases that the two ωB97M functionals were probably fitted to don't count for those.", "check_of_the_search": "Of 139 random reactions that were searched again, with 2.5 times the effort and other random starts, 0 of 263 species and 2 of 32 saddles came out over 4 kJ/mol lower. The largest fall in a barrier was 41 kJ/mol (13%). The reaction enthalpies moved by a mean of 0.1 kJ/mol (0.04%). That leaves out 1 whose repeat hadn't ended.", "products_less_reactants": {"enthalpy_at_298_K_kJ_per_mol": {"ωB97M-V": 21.4, "PBE0-D3(BJ)": 30.2, "r²SCAN-D4": 19.3, "ωB97M(2)": 23.6, "CCSD(T)": 32.2}, "agreement": "The 5 values agree on its sign. They span 13 kJ/mol, or 60% of ωB97M-V's.", "its_parts_kJ_per_mol": {"ωB97M-V electronic energy": 31.1, "spin–orbit shift": 0.0, "PBE0-D3(BJ) zero-point energy": -10.2, "heating to 298 K": 0.5}, "PBE0-D3(BJ)_entropy_at_298_K_J_per_mol_K": -9, "ωB97M-V_Gibbs_energy_at_1_bar_kJ_per_mol": {"298 K": 24, "500 K": 26, "700 K": 27}, "D3(BJ)_dispersion's_part_of_PBE0's_value_kJ_per_mol": -0.2}, "barrier": {"path": "One step, in the reactant's spin, in which one molecule of the co-reactant binds to the centre, and passes a hydrogen to the leaving ligand's donor atom. No other mechanism was searched, and one may be faster. Any complex of the two reactants isn't calculated here. Where a Lewis acid meets a base such as NH3 or H2O, the barrier from their complex can be higher by 100 kJ/mol or more.", "search": "It's the lowest found in 16 tries with the learned potential OrbMol-v2, refined in PBE0-D3(BJ). It was followed downhill to both sides in PBE0-D3(BJ) too.", "check_against_measurements": "This kind of step is unchecked, as the check had no such case. A check on 9 measured activation energies (of β-hydride elimination from alkyls of B, Al and Ga, and of the decay of SiH4, Si2H6 and GeH4) missed its marks, as only 5 gave a saddle in PBE0. With ωB97M-V added for such saddles, 9 of the same cases give one, and ωB97M-V is off by a mean of 10 kJ/mol (6.3%), and most on Si2H6, whose saddle lies under its products. Its changes between like molecules are 83% off, and too few are clear for a verdict.", "from_the_separate_reactants_to_the_saddle_without_tunnelling": {"enthalpy_at_298_K_kJ_per_mol": {"ωB97M-V": 221.6, "PBE0-D3(BJ)": 215.3, "r²SCAN-D4": 205.5, "ωB97M(2)": 230.6, "CCSD(T)": 243.0}, "agreement": "The 5 values agree on its sign. They span 38 kJ/mol, or 17% of ωB97M-V's.", "its_parts_kJ_per_mol": {"ωB97M-V electronic energy": 230.7, "spin–orbit shift": 0.0, "PBE0-D3(BJ) zero-point energy": -3.1, "heating to 298 K": -6.1}, "PBE0-D3(BJ)_entropy_at_298_K_J_per_mol_K": -116, "ωB97M-V_Gibbs_energy_at_1_bar_kJ_per_mol": {"298 K": 256, "500 K": 280, "700 K": 304}, "D3(BJ)_dispersion's_part_of_PBE0's_value_kJ_per_mol": -2.9}, "saddle_in_PBE0-D3(BJ)": {"imaginary_wavenumber_cm⁻¹": 1387, "breaking": [{"bond": "F–H", "length_Å": 1.219, "order": 0.3}, {"bond": "As–H", "length_Å": 1.898, "order": 0.37}], "forming": [{"bond": "H–H", "length_Å": 0.95, "order": 0.46}, {"bond": "As–F", "length_Å": 2.102, "order": 0.32}], "moving_hydrogen's_intrinsic_charge_e": 0.28, "centre's_intrinsic_charge_e": 0.46, "atoms_Å": "As 0.000 0.000 0.000; H -0.631 0.869 -1.087; H -0.758 0.779 1.077; H 1.511 0.634 -0.958; F 1.498 0.982 1.100; H 1.768 0.913 -0.087"}}, "rates": {"method": "Transition-state theory for this one path, with no tunnelling or recrossing, for a free precursor molecule in 100 Pa of the co-reactant. It's capped where the step or its reverse would outrun the collisions of hard spheres 5 Å across. Where the two bind by over about 90 kJ/mol, most of the precursor can be held as their complex, and reacts more slowly than this. It's the forward rate alone, in the high-pressure limit, so a small molecule at a reactor's pressure can be far slower, and a surface far faster. The rates aren't checked against measurements, and an error of 10 kJ/mol changes one 8-fold at 300 °C. The methods share their entropies, whose error can be tenfold too, and isn't in the spread.", "200 °C": {"log10_of_the_rate_per_s": {"ωB97M-V": -20.5, "PBE0-D3(BJ)": -19.9, "r²SCAN-D4": -18.8, "ωB97M(2)": -21.5, "CCSD(T)": -22.9}, "spread_across_methods_in_powers_of_ten": 4.1, "in_ωB97M-V": {"set_by": "the saddle", "ΔH_kJ_per_mol": 220, "log10_of_the_prefactor_of_exp(−ΔH/RT)_per_s": 3.8}}, "300 °C": {"log10_of_the_rate_per_s": {"ωB97M-V": -16.2, "PBE0-D3(BJ)": -15.6, "r²SCAN-D4": -14.8, "ωB97M(2)": -17.0, "CCSD(T)": -18.2}, "spread_across_methods_in_powers_of_ten": 3.4, "in_ωB97M-V": {"set_by": "the saddle", "ΔH_kJ_per_mol": 220, "log10_of_the_prefactor_of_exp(−ΔH/RT)_per_s": 3.9}}, "400 °C": {"log10_of_the_rate_per_s": {"ωB97M-V": -13.2, "PBE0-D3(BJ)": -12.7, "r²SCAN-D4": -11.9, "ωB97M(2)": -13.9, "CCSD(T)": -14.8}, "spread_across_methods_in_powers_of_ten": 2.9, "in_ωB97M-V": {"set_by": "the saddle", "ΔH_kJ_per_mol": 221, "log10_of_the_prefactor_of_exp(−ΔH/RT)_per_s": 4.0}}}, "species": [{"species": "AsH3", "name": "arsine", "formula": "H3As", "spin": "singlet", "starts_relaxed": {"by the learned potential": 16, "by DFT, until clearly higher": 3}, "in_PBE0-D3(BJ)": {"bonds_to_the_centre": [{"ligand": "H", "count": 3, "distances_Å": {"As–H": 1.518}, "bond_order": 1.0, "relaxed_force_constant_N_per_m": 284, "ligand's_intrinsic_charge_e": -0.01}], "angles_degrees": {"H–As–H": [92]}, "centre's_charge_e": {"intrinsic": 0.03, "Bader": 0.8}, "dipole_moment_D": 0.23, "highest_filled_level_eV": -7.91, "orbital_gap_eV": 7.56, "zero_point_energy_kJ_per_mol": 57.3, "entropy_at_298_K_J_per_mol_K": 223, "strongest_harmonic_infrared_bands_[cm⁻¹,km/mol]": [[924, 24], [1016, 21], [2198, 75], [2213, 201]], "atoms_Å": "As 0.000 0.000 0.000; H -1.062 0.108 -1.080; H -0.704 1.030 0.864; H 0.853 1.067 -0.663"}}, {"species": "HF", "name": "hydrogen fluoride", "formula": "HF", "smiles": "F", "spin": "singlet"}, {"species": "AsH2F", "name": "fluoroarsine", "formula": "H2AsF", "spin": "singlet", "starts_relaxed": {"by the learned potential": 16, "by DFT, until clearly higher": 3}, "in_PBE0-D3(BJ)": {"bonds_to_the_centre": [{"ligand": "H", "count": 2, "distances_Å": {"As–H": 1.528}, "bond_order": 0.97, "relaxed_force_constant_N_per_m": 273, "ligand's_intrinsic_charge_e": -0.03}, {"ligand": "F", "count": 1, "distances_Å": {"As–F": 1.753}, "bond_order": 0.69, "relaxed_force_constant_N_per_m": 396, "ligand's_intrinsic_charge_e": -0.54}], "angles_degrees": {"F–As–H": [95], "H–As–H": [91]}, "centre's_charge_e": {"intrinsic": 0.6, "Bader": 1.25}, "dipole_moment_D": 1.98, "highest_filled_level_eV": -8.16, "orbital_gap_eV": 6.88, "zero_point_energy_kJ_per_mol": 45.6, "entropy_at_298_K_J_per_mol_K": 257, "strongest_harmonic_infrared_bands_[cm⁻¹,km/mol]": [[664, 95], [828, 9], [1001, 20], [2157, 117], [2170, 134]], "atoms_Å": "As 0.000 0.000 0.000; H -0.299 0.953 1.156; H -0.658 -1.153 0.757; F -1.424 0.419 -0.932"}}, {"species": "H2", "name": "hydrogen", "formula": "H2", "smiles": "[H][H]", "spin": "singlet"}], "run_times": ["search over shapes, conformers and spins, with the learned potential OrbMol-v2, 4 runs (2 to 4 atoms): 10 to 44 s each on 4 vCPUs (AMD EPYC).", "PBE0-D3(BJ) relaxations and vibrations, in the DFT code, 4 runs (2 to 4 atoms): 3 to 33 s each on 4 vCPUs (AMD EPYC).", "single points in four functionals, with PBE0's charges and bond orders, in the DFT code, 5 runs (2 to 6 atoms): 9 to 15 s each on 4 vCPUs (AMD EPYC).", "CCSD(T) in a triple-zeta basis, and MP2 in a quadruple-zeta one, in the DFT code, 4 runs (2 to 4 atoms): 3 to 5 s each on 4 vCPUs (AMD EPYC).", "search for the saddle point, with the learned potential OrbMol-v2 (6 atoms): 52 s on 4 vCPUs (AMD EPYC).", "PBE0-D3(BJ) saddle search and vibrations, in the DFT code (6 atoms): 68 s on 4 vCPUs (AMD EPYC).", "CCSD(T) in a triple-zeta basis, and MP2 in a quadruple-zeta one, in the DFT code (6 atoms): 7 s on 8 vCPUs (AMD EPYC)."]}